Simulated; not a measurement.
{"formula": "Fe2GaO2(BO3)", "space_group": "Pbam", "property": "band gap", "method": {"name": "HSE06, without phonons or spin–orbit coupling", "program": "dft", "known_error": "In our tests on 44 magnetic insulators of 3d metals, HSE06 missed the measured gap, mostly an edge of absorption, by 0.7 eV on average, and was usually too wide."}, "notes": ["The least direct gap is taken within one spin.", "Coordinates of k are in the reciprocal axes of the conventional cell.", "The remaining notes are on the crystal's structure and ground state.", "r²SCAN+U can choose the wrong magnetic order, or give one to a crystal that really has none."], "caution": "The crystal's structure or ground state is in some doubt; see the notes after the results.", "values": {"band_gap_eV": 2.25, "gap_type": "between opposite spins", "valence_top_at": "zone-boundary point k = (0, 0, 0.5)", "conduction_bottom_at": "Γ", "least_direct_gap_eV": 2.89, "least_direct_gap_at": "zone-boundary point k = (0, 0, 0.5)", "sizes_of_the_largest_moments_within_atomic_spheres_μB": {"Fe": 3.42, "O": 0.1}}, "structure": {"cell": {"a": 9.603, "b": 12.275, "c": 3.01}, "sites": [["Fe", "2a", 0, 0, 0], ["Fe", "2d", 0, 0.5, 0.5], ["Fe", "4g", -0.0061, 0.2741, 0], ["Ga", "4h", 0.2409, 0.1165, 0.5], ["B", "4h", 0.2385, 0.8643, 0.5], ["O", "4g", 0.1105, 0.1416, 0], ["O", "4g", 0.1262, 0.5858, 0], ["O", "4h", 0.1188, 0.3633, 0.5], ["O", "4h", 0.1629, 0.9604, 0.5], ["O", "4h", 0.1681, 0.7662, 0.5]], "relaxed_in": "r²SCAN+U (U = 2.5 eV on Fe)", "starting_structure": "a calculated one from the Materials Project"}, "ground_state": {"method": "r²SCAN+U", "program": "dft", "energy_above_hull_meV_per_atom": 0, "band_gap_eV": 1.73, "magnetic_order": "ferrimagnetic", "kind_of_order_is_decided_in_this_method": false}, "notes_on_the_results": {"notes": ["The valence top is in the minority spin, and the conduction bottom in the other.", "The remaining notes are on the crystal's structure and ground state.", "The lowest calculated mixture of competing phases rests on the fitted energy of Fe, with which that metal's compounds are usually off by 0.1 eV for each of its atoms, and seldom by over 0.3. Alloys and other metal-rich compounds of Fe are left out in r²SCAN+U, and one of them might lower the mixture.", "The magnetic order is undecided, since the lowest states are too close to rank with confidence.", "The gap depends on the order: in r²SCAN+U and on the same k-points, another state, with opposed spins and no net moment, has a gap that is 0.06 eV wider."]}, "run_times": {"this_property": ["HSE06 single point with band energies (36 atoms, 24 k-points, bands at 3 k-points, spin-polarised): 2.8 min on 16 vCPUs (AMD EPYC)."]}}